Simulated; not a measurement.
{"formula": "Sc12Cu5In", "space_group": "Immm", "property": "orbital make-up of the electronic states", "method": {"name": "r²SCAN, with Löwdin's projections of the states", "program": "our DFT code", "known_error": "In our tests on 61 crystals, our DFT code and VASP agreed within 0.05 eV on a centre and 1 point on a share nine times in ten, but another choice of orbitals often changes a share by 10 to 60% of itself, and typically moves a centre by 0.1 eV, or by 0.3 for an early metal's d and 0.7 for a metal's p."}, "notes": ["Our DFT code projects the states on free atoms' orbitals, made orthogonal by Löwdin's method, and our own script averages over energy, so counts and shares are approximate.", "A shell's centre is the mean energy of the middle 80% of its filled states, over all its element's atoms, and its marks are the means around their 10% and 90% points. Its count includes its share of the bonds, so a formally empty shell has one too.", "Energies are from the Fermi level, and states are counted down to −12 eV, or −17 for Sc 3d, In 5s and In 5p. A shell may have gaps between its marks, so its centre is a mean and needn't be a level. Weight in a distant band can pull a mark far out, and the centre too.", "Densities of states are of both spins, and are converged to about 5%, except beside narrow peaks and in dips. Those at the Fermi level are averaged over about 0.1 eV, so beside a steep edge they take in its tail.", "The rest of the states lies in shells that aren't named, such as most elements' outer s, or in no orbital, as between the atoms. Most metals' empty p shells aren't projected on, so their neighbours' counts and shares take in part of that weight.", "The d shell of Sc is wide enough to take in part of the neighbours' states, so its weight in the filled states and at the Fermi level can be too high.", "These states are calculated without spin–orbit coupling, which would split In 5p."], "values": {"filled_shells": {"Sc 3d": {"electrons_per_atom": 1.8, "centre_eV": -1.24, "lower_mark_eV": -3.7, "upper_mark_eV": -0.2}, "Cu 3d": {"electrons_per_atom": 9.6, "centre_eV": -3.57, "lower_mark_eV": -4.1, "upper_mark_eV": -2.9}, "In 5s": {"electrons_per_atom": 1.3, "centre_eV": -5.9, "lower_mark_eV": -6.7, "upper_mark_eV": -3.4}, "In 5p": {"electrons_per_atom": 3.2, "centre_eV": -1.83, "lower_mark_eV": -3.6, "upper_mark_eV": -0.5}}, "states_at_the_fermi_level_per_eV_per_atom": 0.71, "mean_states_per_eV_per_atom_in_ranges_from_the_fermi_level": {"−1.5 to 0 eV": 0.83, "−0.3 to 0 eV": 1.0, "0 to 0.3 eV": 0.69, "0 to 1.5 eV": 1.26}, "shares_at_the_fermi_level_percent": {"Sc 3d": 74, "Cu 3d": 3, "In 5p": 2, "the rest": 20}, "states_at_the_fermi_level_per_eV_per_atom_of_its_element": {"Sc 3d": 0.79, "Cu 3d": 0.089, "In 5s": 0.013, "In 5p": 0.31}}, "structure": {"cell": {"a": 8.877, "b": 8.93, "c": 9.34}, "sites": [["Sc", "8l", 0, 0.2917, 0.3201], ["Sc", "8m", 0.1991, 0, 0.2253], ["Sc", "8n", 0.1825, 0.2825, 0], ["Cu", "2a", 0, 0, 0], ["Cu", "4e", 0.3623, 0, 0], ["Cu", "4j", 0.5, 0, 0.3716], ["In", "2c", 0.5, 0.5, 0]], "relaxed_in": "r²SCAN", "starting_structure": "a calculated one from the Alexandria database"}, "ground_state": {"method": "r²SCAN", "program": "our DFT code", "energy_above_hull_meV_per_atom": 27, "magnetic_order": "none"}, "notes_on_the_results": {"notes": ["Within 1.5 eV of the Fermi level the density of states, per eV and atom and averaged over about 0.1 eV, is highest (1.69) at +0.85 eV. Within 1.5 eV of the Fermi level it is lowest (0.39) at the lower end of that range."]}, "run_times": {"this_property": ["Our DFT code, r²SCAN single point with density of states (18 atoms, 6×6×6 k-mesh, 11×11×11 k-mesh for the density of states): 79 s on 16 vCPUs (AMD EPYC)."]}}